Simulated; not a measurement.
{"step": "Ga• + H₂O → Ga–OH + H", "site": "a dangling bond on Ga, backed by three N", "place": "0.9 Å into the Al₀.₂₅Ga₀.₇₅N from interface 1, the Ga face, (0001), of Al₀.₂₅Ga₀.₇₅N under Al₂O₃", "stack": "Al₂O₃ on Al₀.₂₅Ga₀.₇₅N(0001)", "series": ["a molecule that passivates one dangling bond and frees an H atom (at H159, a dangling bond on Ga, backed by three N) in a stack of Al₂O₃ on Al₀.₂₅Ga₀.₇₅N(0001), by the molecule", "X• + H₂O → X–OH + H (X is the site's own atom), at the dangling bond that H159 leaves in a stack of Al₂O₃ on Al₀.₂₅Ga₀.₇₅N(0001), and in stacks of the same bonding, by the channel's share of Al"], "model": "The clean cell has 285 atoms and is 11.5 × 11.5 Å in the plane. It repeats 13 Å of Al₀.₂₅Ga₀.₇₅N and 11 Å of amorphous Al₂O₃, with no vacuum. The cell is a periodic stack of 13 Å of Al₀.₂₅Ga₀.₇₅N(0001), at GaN's r²SCAN lattice in the plane, and 11 Å of amorphous Al₂O₃, of about 3.2 g/cm³. The alloy's Al atoms lie at random, while its band edges are those of an ordered crystal. The channel's two faces have 12 N–Al, 10 Ga–O, 4 Al–O, 3 N–H and 1 Ga–H bonds. The film has just enough oxygen to close every shell. The learned potentials NEP89 and PET-MAD melted the film and cooled it over about 110 ps, with restraints that kept the faces' chosen bonds, the layers and a small dipole, and hindered its crystallising. It was chosen from several such quenches for a clean gap and a weak field in the channel, in r²SCAN, as Al₂O₃ on GaN(0001), whose elements were then changed. r²SCAN made and undid 24 defects in it, to let it settle, and relaxed its atoms and its period. A real interface has many local structures, and this is only one model. The disorder of so small a cell leaves a built-in field of about 0.6 V/nm in the film, in HSE06, which shifts its levels with depth. The Al₂O₃ has partly ordered, following the crystal, with its O in five planes, so it is no true glass, though its band edges are taken as the glass's.", "method": "Plane-wave PAW DFT in our DFT code, with waves that fade out about a cutoff of 510 eV and end at 561, the one k-point (¼, ¼, ¼) and 0.01 eV of Gaussian smearing. A model of springs sketched routes for this step, with its possible partners and the sides from which they meet. A learned potential followed those, and proposed 4 routes. The meta-GGA r²SCAN took a single point at each one's top, and relaxed the ends of each, with all atoms free in a fixed lattice. It ran a climbing-image nudged elastic band of five inner images on 3 of them, and the one with about the lowest top is given, with a preference for the named bonds and for low ends. The screened hybrid HSE06 then relaxed that route's ends and band again. The values in the double range-separated hybrid HISS and the long-range corrected hybrid LC-ωPBE are single points on HSE06's structures. The values in r²SCAN+rVV10 and the GGA RPBE are single points on r²SCAN's structures. The periodic images of each stage's fitted dipole are removed by this study's own model of layered dielectrics. Every functional's start, top and end were solved with a search for lower electronic states. This is one step at one site of one model, and another mechanism can be lower. The energies have no vibrations, tunnelling or temperature.", "known_errors": "Against 10 measured activation energies of H₂'s reaction with dangling bonds and of the H's loss, with zero-point terms, HSE06 was 0.35 eV off on average (16% of their size). That missed our marks, but beat predicting no change between like cases. The others' mean misses were: HISS 0.36 eV (17%), r²SCAN 0.39 eV (18%). At the Si and Ge of a channel, its barriers counted from H₂ in the gas were on average 0.33 eV too low (21%), and its energies to free an H atom 0.48 eV too high (18%). Some of the measured barriers count from H₂ dissolved in the oxide, which could move that first error by 0.1 eV (6%) either way. Those are all in Si, SiGe, SiC or SiO₂, and no other material's, passivant's or step's energy was checked. In 162 cases drawn at random, a wider search from another seed found a top over 0.1 eV lower in r²SCAN for 11, by up to 1.05 eV (65% of its barrier). In 124 cases, VASP's r²SCAN barrier on the same structures differed by 0.01 eV on average (0.9%). A site alone was relaxed once from the clean stack's structure, with no search for lower forms. ", "notes": ["In HSE06 and r²SCAN the H that is given off ends bonded to Ga136, and not as a free atom.", "In HSE06, HISS, LC-ωPBE, r²SCAN, r²SCAN+rVV10 and RPBE the start has an electron in the stack's own bands, or on atoms further from the site. Its energy then may depend on this thin cell, so no barrier or reaction energy uses it."], "conventions": "The reaction energy is the end's less the start's. Each is this route's own local minimum, with the reactants or the products side by side, and their lowest form can lie well under it. Atoms keep their numbers in the clean stack, but for added ones and the site's own H, which follow those, and z runs across the layers. Each near atom is given in one periodic image, so a bond may cross the cell's edge. An IAO charge is an atom's charge in our DFT code's intrinsic atomic orbitals.", "bonds_in_HSE06": {"broken": ["O286–H288"], "formed": ["Ga136–H288", "Al199–O286"]}, "reverse_barrier_eV": {"HSE06": 0.42, "HISS": 0.51, "LC-ωPBE": 0.56, "r²SCAN": 0.5, "r²SCAN+rVV10": 0.49, "RPBE": 0.36}, "eV over the neutral dangling bond alone and H₂O in the gas": {"top": {"HSE06": 1.64, "HISS": 1.59, "LC-ωPBE": 1.55, "r²SCAN": 1.34, "r²SCAN+rVV10": 1.09, "RPBE": 2.3}, "end": {"HSE06": 1.21, "HISS": 1.08, "LC-ωPBE": 0.99, "r²SCAN": 0.85, "r²SCAN+rVV10": 0.59, "RPBE": 1.93}}, "paths": {"HSE06": {"distance_along_it_angstrom": [0.0, 1.52, 2.75, 2.83, 3.98, 5.55, 6.84], "uncorrected_energy_eV": [0.0, 0.03, 0.19, 0.21, 0.69, 1.05, 0.62], "lengths_angstrom": {"Ga136–H288": [3.36, 3.88, 3.85, 3.85, 2.85, 2.05, 1.86], "Ga144–O286": [2.01, 1.94, 1.96, 1.96, 1.99, 1.91, 1.85], "Al199–O286": [3.42, 3.3, 3.26, 3.25, 3.09, 2.35, 1.97], "O286–H288": [0.99, 1.0, 1.02, 1.02, 0.97, 1.16, 2.59]}}, "r²SCAN": {"distance_along_it_angstrom": [0.0, 1.27, 2.47, 3.47, 4.71, 5.67, 6.66], "uncorrected_energy_eV": [0.0, 0.1, 0.23, 0.42, 1.07, 0.87, 0.58], "lengths_angstrom": {"Ga136–H288": [3.35, 3.76, 3.84, 3.22, 2.06, 1.93, 1.85], "Ga144–O286": [2.01, 1.95, 1.96, 1.98, 1.89, 1.83, 1.85], "Al199–O286": [3.42, 3.3, 3.25, 3.24, 2.86, 2.45, 1.97], "O286–H288": [1.0, 0.98, 1.02, 0.97, 1.32, 2.12, 2.52]}}}, "hydrogen's_vibrations_in_r²SCAN": {"moving_atoms_with_all_others_held": ["H288"], "harmonic_modes_per_cm": {"start": [878, 1281, 2969], "top": ["584i", 957, 989], "end": [412, 558, 848]}, "zero_point_energy_to_add_eV": {"barrier": {"H": -0.197, "D": -0.14}, "reverse_barrier": {"H": 0.008, "D": 0.006}, "reaction_energy": {"H": -0.205, "D": -0.145}}}, "rates": {"about": "Estimates as (kT/h) exp(−barrier/kT), with any zero-point term above, and with no entropy or tunnelling. They are for atoms that already lie as at that end, so the supply of a reactant isn't in them. A barrier under 0.15 eV has none, nor has a path with no top between its ends, or an end that is held or that lies over a dip. The isotope ratio is from the harmonic partition functions of the modes above. An error of 0.1 eV is a factor of 18 at 125 °C, and of 6 at 400 °C.", "reverse at 125 °C": {"log10_per_second": {"HSE06": 7.5, "HISS": 6.4, "LC-ωPBE": 5.7, "r²SCAN": 6.5, "r²SCAN+rVV10": 6.6, "RPBE": 8.3}, "spread_in_decades": 2.6, "rate_over_that_with_D_for_every_moving_H": 1.2}, "reverse at 400 °C": {"log10_per_second": {"HSE06": 9.9, "HISS": 9.3, "LC-ωPBE": 8.9, "r²SCAN": 9.3, "r²SCAN+rVV10": 9.4, "RPBE": 10.4}, "spread_in_decades": 1.5, "rate_over_that_with_D_for_every_moving_H": 1.3}}, "electrons_in_HSE06": {"gap of Al₀.₂₅Ga₀.₇₅N, eV": 3.71, "start": {"iao_charges": {"O286": -0.64, "H287": 0.38, "H288": 0.39, "Ga144": 0.92}, "hirshfeld_spins": {"Ga144": 0.02, "Ga149": 0.02, "Ga136": 0.02, "Ga139": 0.01}}, "top": {"iao_charges": {"O286": -0.61, "H287": 0.41, "H288": 0.22, "Ga144": 0.92}, "hirshfeld_spins": {"Ga136": 0.22, "H288": 0.17, "O286": 0.15, "O151": 0.1}, "localised orbitals over the valence edge of Al₀.₂₅Ga₀.₇₅N": [{"eV": 2.72, "spin": "up", "filling": 1.0, "largest_shares": {"H288": 0.31, "Ga136": 0.13, "O286": 0.12, "O151": 0.1}}]}, "end": {"iao_charges": {"O286": -0.72, "H287": 0.39, "H288": 0.03, "Ga144": 0.93}, "hirshfeld_spins": {"H288": 0.37, "O151": 0.29, "Ga136": 0.09}, "localised orbitals over the valence edge of Al₀.₂₅Ga₀.₇₅N": [{"eV": 0.44, "spin": "up", "filling": 1.0, "largest_shares": {"H288": 0.41, "O151": 0.27}}, {"eV": 3.53, "spin": "down", "filling": 0.0, "largest_shares": {"H288": 0.38, "O151": 0.23}}]}}, "ends_in_HSE06": {"start": [{"atom": "O286", "bonds_angstrom": {"H288": 0.994, "H287": 1.003, "Ga144": 2.008}, "bond_angles_degrees": [105.2, 113.4, 114.1]}, {"atom": "H287", "bonds_angstrom": {"O286": 1.003}}, {"atom": "H288", "bonds_angstrom": {"O286": 0.994}}, {"atom": "Ga144", "bonds_angstrom": {"N135": 1.921, "N126": 1.924, "N130": 1.946, "O286": 2.008}, "bond_angles_degrees": [91.2, 92.8, 109.2, 112.5, 121.0, 129.6]}], "end": [{"atom": "O286", "bonds_angstrom": {"H287": 0.958, "Ga144": 1.846, "Al199": 1.966}, "bond_angles_degrees": [106.6, 112.8, 132.4]}, {"atom": "H287", "bonds_angstrom": {"O286": 0.958}}, {"atom": "H288", "bonds_angstrom": {"Ga136": 1.857}}, {"atom": "Ga144", "bonds_angstrom": {"O286": 1.846, "N130": 1.934, "N126": 1.937, "N135": 1.937}, "bond_angles_degrees": [95.6, 103.6, 110.6, 112.6, 115.7, 116.2]}]}, "near_atoms_in_HSE06_angstrom": {"start": {"H288": [-1.14, -1.6, 0.5], "O286": [-1.8, -0.88, 0.29], "H287": [-2.7, -1.3, 0.43], "Ga136": [1.62, -0.84, -1.25], "Ga144": [-1.56, -0.06, -1.53], "N135": [-0.14, -1.27, -1.99], "O163": [0.61, 2.34, 0.46], "O151": [1.84, -1.39, 0.58], "Al199": [-1.03, 2.27, 1.36], "O272": [-1.06, 0.7, 2.19], "Al186": [0.4, -0.16, 2.83], "N130": [-1.05, 1.75, -2.02], "N121": [1.96, 1.02, -1.92], "O165": [-0.34, -3.1, 0.39], "O176": [0.11, -1.88, 2.67], "Ga150": [-0.62, -3.06, -1.48], "O225": [2.16, 0.16, 2.66], "Al275": [1.22, -2.94, 1.55], "O160": [-2.46, 2.67, 0.33], "Al230": [3.24, -0.98, 1.74], "N126": [-3.39, -0.46, -1.98], "Al271": [-2.71, 0.48, 3.02], "Ga120": [-0.17, -1.26, -3.96], "Al115": [-1.07, 1.78, -3.95], "O162": [-4.05, -2.13, 0.3], "Al147": [-3.83, -2.24, -1.48], "Al211": [-1.23, -4.44, 1.14], "N99": [-1.54, 0.04, -4.53], "O232": [-2.4, -3.5, 2.33], "O171": [-4.19, -0.24, 2.4], "Ga111": [-3.34, -0.47, -3.96], "Al228": [-5.28, -1.3, 1.46], "Al200": [-4.07, -3.79, 1.28]}, "top, those over 0.1 Å from the start": {"H288": [0.0, 0.0, 0.0], "O286": [-1.15, 0.14, 0.13], "H287": [-1.42, -0.59, 0.7], "Ga136": [1.53, -0.74, -1.14], "Ga144": [-1.54, 0.03, -1.74], "N135": [-0.19, -1.27, -2.09], "O151": [1.95, -1.54, 0.63], "Al199": [-1.04, 2.15, 1.33], "O272": [-1.09, 0.68, 2.42], "Al186": [0.4, -0.22, 2.95], "N130": [-1.03, 1.85, -2.12], "N121": [1.99, 1.11, -2.0], "Al271": [-2.76, 0.47, 3.11]}, "end, those over 0.1 Å from the start": {"H288": [0.91, -0.14, 0.37], "O286": [-1.6, 0.47, 0.23], "H287": [-1.36, -0.29, 0.76], "Ga144": [-1.56, 0.11, -1.58], "O151": [1.95, -1.5, 0.61], "Al199": [-1.12, 2.07, 1.27], "O272": [-1.06, 0.65, 2.5], "Al186": [0.41, -0.24, 2.99], "N130": [-1.05, 1.9, -2.12], "O160": [-2.52, 2.89, 0.34], "Al228": [-5.18, -1.37, 1.42]}}, "other_routes_in_r²SCAN": ["Its top lies 0.02 eV over the given one's.", "Its top lies 0.10 eV over the given one's."], "run_times": ["r²SCAN relaxation in our DFT code (285 atoms): 55 s on 16 vCPUs (AMD EPYC).", "r²SCAN single point with a search for lower states in our DFT code, 5 runs (284 to 287 atoms): 111 to 535 s each on 16 vCPUs (AMD EPYC, Intel Xeon).", "sketches of the reaction's routes from a model of springs: 6 s on 2 vCPUs (AMD EPYC).", "searches for saddles and their ends with a learned potential, and not DFT (287 atoms): 29 s on one shared H100.", "r²SCAN single point in our DFT code, 4 runs (287 atoms): 70 to 106 s each on 16 vCPUs (AMD EPYC, Intel Xeon).", "r²SCAN relaxation of a reaction's end in our DFT code, 9 runs (284 to 287 atoms): 135 to 497 s each on 16 vCPUs (AMD EPYC, Intel Xeon).", "r²SCAN elastic band in our DFT code, 3 runs (287 atoms): 1,159 to 4,358 s each on 32 vCPUs (AMD EPYC, Intel Xeon).", "HSE06 relaxation in our DFT code (285 atoms): 322 s on 16 vCPUs (AMD EPYC).", "HSE06 single point with a search for lower states in our DFT code, 5 runs (284 to 287 atoms): 33 to 58 s each on one H200.", "HSE06 relaxation of a reaction's end in our DFT code, 3 runs (284 to 287 atoms): 18 to 24 s each on one H200.", "HSE06 elastic band in our DFT code (287 atoms): 308 s on one H200.", "HISS single point with a search for lower states in our DFT code, 5 runs (284 to 287 atoms): 48 to 71 s each on one H200.", "RPBE single point with a search for lower states in our DFT code, 5 runs (284 to 287 atoms): 128 to 530 s each on 16 vCPUs (AMD EPYC, Intel Xeon).", "r²SCAN+rVV10 single point with a search for lower states in our DFT code, 5 runs (284 to 287 atoms): 192 to 264 s each on 16 vCPUs (AMD EPYC, Intel Xeon).", "LC-ωPBE single point with a search for lower states in our DFT code, 5 runs (284 to 287 atoms): 64 to 125 s each on one H200.", "r²SCAN displacements of hydrogen in our DFT code, 3 runs (287 atoms): 495 to 676 s each on 16 vCPUs (Intel Xeon)."]}